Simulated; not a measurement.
{"formula": "SrAg2O2", "space_group": "I4_1/amd", "property": "effective masses", "method": {"name": "r²SCAN without spin–orbit coupling or phonons, as the bare bands' conductivity masses, averaged over each edge's carriers at 300 K", "program": "The DFT code and BoltzTraP2 26.3.1", "known_error": "In our tests against HSE06 with spin–orbit coupling, r²SCAN's mean masses were 8% off for the electrons of 12 semiconductors and 13% off for the holes of nine, which were mostly too light."}, "notes": ["A carrier's mass is the harmonic mean over directions.", "The distance to the next band is the least at one k-point, among the states within 0.1 eV of the edge.", "The remaining notes are on the crystal's structure and ground state.", "r²SCAN puts Cu's and Ag's filled d levels too high, so such a compound's gap is typically 0.8 to 1.5 eV too narrow, and can close."], "values": {"electron_mass_mₑ": 0.84, "electron_masses_by_direction_mₑ": {"in the ab plane": 2.0, "along c": 0.39}, "electron_density_of_states_mass_mₑ": 1.3, "effective_density_of_conduction_states_at_300_K_per_cm3": 3.6e+19, "conduction_bottom_at": "Γ", "distance_to_the_next_conduction_band_eV": 0.56, "hole_mass_mₑ": 1.5, "hole_masses_by_direction_mₑ": {"in the ab plane": 1.2, "along c": 2.8}, "hole_density_of_states_mass_mₑ": 2.4, "effective_density_of_valence_states_at_300_K_per_cm3": 9.4e+19, "valence_top_at": "Γ", "distance_to_the_next_valence_band_eV": 0.0}, "structure": {"origin_choice": 2, "cell": {"a": 5.613, "c": 10.59}, "sites": [["Ag", "8c", 0, 0, 0], ["Sr", "4b", 0, 0.25, 0.375], ["O", "8e", 0, 0.25, 0.1464]], "relaxed_in": "r²SCAN", "starting_structure": "a calculated one from the Open Quantum Materials Database"}, "ground_state": {"method": "r²SCAN", "program": "dft", "energy_above_hull_meV_per_atom": 49, "magnetic_order": "none"}, "notes_on_the_results": {"notes": ["Two bands meet at the valence top, to within 5 meV."]}, "run_times": {"this_property": ["r²SCAN single point with band energies, 3 runs (10 atoms, 75 k-points): from 10 s (bands at 46 k-points) to 15 s (bands at 59 k-points) on 4 vCPUs (AMD EPYC), summing to 40 s.", "r²SCAN single point with band energies, 3 runs (10 atoms, 75 k-points): from 8 s (bands at 148 k-points) to 11 s (bands at 320 k-points) on 16 vCPUs, summing to 30 s.", "BoltzTraP2, band interpolation and Boltzmann transport (10 atoms, 3 bands, 317 irreducible k-points): 22 s on 4 vCPUs (AMD EPYC).", "Together these used 12 vCPU-minutes."]}}